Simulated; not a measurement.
{"film": "amorphous Ga–Zn oxide (Ga:Zn = 2:1)", "defect": "none", "method": "Plane-wave PAW DFT in VASP 6.6.1, with the potentials In_d, Ga_d_GW, Zn, O and H, at 450 eV, in a periodic amorphous cell of about 72 metal atoms, made self-consistent at the one k-point (¼, ¼, ¼). Each run begins with a rough one in PBEsol, which in a charged cell gives a BRMIX warning, as it starts from neutral atoms. Every run is a single point at a structure that r²SCAN relaxed in our DFT code, in a cell that a learned potential had quenched. r²SCAN and LAK are meta-GGAs, and HSE06 is a screened hybrid. A quadrupole coupling, as NMR sees it, is C_Q = eQV_zz/h, where V_zz is the largest principal value in size of the electric field gradient at the nucleus, with the atoms at rest and no spin. η is that tensor's asymmetry, from 0 to 1, and near 1 the sign of C_Q means little. Q is 2.85783 for ²H, −25.58 for ¹⁷O, 772 for ¹¹⁵In, 107 for ⁷¹Ga and 122 for ⁶⁷Zn, in mb (Pyykkö, Mol. Phys. 116, 1328, 2018), the last good to 8%. The cores are frozen, so their polarisation is left out. Semicore r²SCAN frees the s and p shells under the metals' d shells, with their _sv_GW potentials at 520 eV. In, Ga and Zn count as bonded to O within 2.65, 2.35 and 2.5 Å, and to H within 2.45, 2.2 and 2.25, and H to O within 1.3.", "film's_making": "The film is modelled by 8 cubic, periodic and stoichiometric cells of 168 atoms, with no surface and no hydrogen of their own. A learned potential cooled each from a melt, at 10 K/ps from 1,900 to 700 K, at no pressure. r²SCAN relaxed the cells to zero pressure, though a cube keeps a shear stress of about 1 GPa, and aged them: it put a vacancy (neutral, and +2) or a proton at each O, or a hydride beside each metal atom, relaxed, undid that and relaxed again, and kept any form that was over 0.04 eV lower with no O–O or metal–metal bond. A wider search can still find lower ones. A sputtered or ALD film isn't made so, and its structure may differ.", "known_errors": "Against PySCF's r²SCAN with all electrons in 11 small molecules, the gradients at In, Ga and Zn were on average 10 to 12% too small with the usual potentials, and 2 to 4% with semicore ones, which free the next s and p shells. With either they were about 4% too small at O, and 3% too large at H. In four cells of amorphous InGaZnO₄, semicore potentials raised In's by 10%, Ga's by 9% and Zn's by 4%. No value here is corrected for that. In five defects' cells with the usual potentials, a cutoff of 600 eV or four k-points moved an element's in r²SCAN by under 1% on average. No larger cell was tried, and no second code has repeated a film.", "lab_check": "Against seven measured couplings of Zn, Ga and O in crystalline oxides and hydroxides, r²SCAN's median miss was 20%, which misses our bar of 15%, LAK's 20% and HSE06's 18%. r²SCAN's were 20 to 26% too small at three Ga, 43% at the one Zn, and up to 17% too large at three O. With semicore potentials, which we tried afterwards, its median miss was 18%. We found none at In or H, or in a film.", "series": "Quadrupole couplings: perfect cells of amorphous Ga–Zn oxide (Ga:Zn = 2:1)", "cell": {"name": "cell 4", "atoms": "Ga48 Zn24 O96", "side_Å": 12.8, "film's_density_g/cm³": 5.08}, "⁷¹Ga": {"columns": "the atom (and its neighbours), its shortest and longest bonds in Å, C_Q in MHz in r²SCAN, LAK, HSE06 and semicore r²SCAN, and η in r²SCAN", "rows": ["0 (4 O) 1.83 1.91 18.1 18.2 18.4 20.0 0.30", "1 (4 O) 1.79 1.88 -15.1 -15.1 -15.6 -16.5 0.26", "2 (4 O) 1.80 1.88 11.9 11.9 12.3 13.3 0.33", "3 (4 O) 1.82 1.99 25.7 26.1 26.5 27.8 0.61", "4 (4 O) 1.78 1.88 29.0 28.9 30.1 31.5 0.79", "5 (4 O) 1.79 1.90 -23.5 -23.4 -24.4 -26.1 0.23", "6 (4 O) 1.83 1.87 -10.7 -10.8 -11.3 -12.3 0.52", "7 (4 O) 1.83 1.90 19.2 19.2 20.0 20.4 0.34", "8 (4 O) 1.83 1.86 -12.6 -12.5 -13.1 -13.9 0.72", "9 (5 O) 1.84 2.00 4.9 4.8 5.1 5.6 0.79", "10 (4 O) 1.79 1.89 -15.0 -15.0 -15.7 -16.3 0.96", "11 (4 O) 1.85 1.93 13.5 13.5 14.0 14.7 0.64", "12 (4 O) 1.82 1.93 -23.1 -23.1 -24.1 -25.3 0.62", "13 (4 O) 1.80 1.99 27.5 28.0 28.7 29.6 0.48", "14 (4 O) 1.80 1.87 13.4 13.6 14.0 14.3 0.74", "15 (4 O) 1.80 1.91 17.2 17.2 17.9 18.6 0.65", "16 (4 O) 1.80 1.86 -18.0 -18.0 -18.9 -19.8 0.24", "17 (4 O) 1.82 1.90 -15.9 -15.9 -16.8 -17.7 0.11", "18 (4 O) 1.81 1.96 19.8 19.7 20.6 21.5 0.09", "19 (4 O) 1.79 1.88 -20.0 -19.7 -20.9 -21.9 0.51", "20 (4 O) 1.81 1.90 -12.2 -12.3 -12.9 -13.4 0.63", "21 (4 O) 1.79 1.87 21.7 21.6 22.2 23.9 0.41", "22 (5 O) 1.88 2.01 15.0 15.1 15.6 16.4 0.76", "23 (4 O) 1.84 1.89 9.9 9.9 10.2 11.0 0.78", "24 (4 O) 1.81 1.90 -15.3 -15.2 -15.8 -16.8 0.72", "25 (5 O) 1.86 2.03 -8.1 -8.1 -8.4 -8.7 0.79", "26 (4 O) 1.81 1.88 -17.5 -17.4 -18.2 -19.0 0.32", "27 (4 O) 1.81 1.94 23.1 23.2 24.2 25.3 0.39", "28 (4 O) 1.79 1.87 11.6 11.5 12.1 12.4 0.85", "29 (4 O) 1.78 1.92 18.2 18.2 19.0 19.2 0.69", "30 (5 O) 1.85 2.02 8.0 8.1 8.5 8.8 0.70", "31 (5 O) 1.88 2.21 -12.4 -12.6 -13.0 -13.3 0.63", "32 (4 O) 1.82 1.88 13.3 13.3 14.1 14.9 0.98", "33 (4 O) 1.79 1.99 -31.1 -30.9 -32.4 -33.7 0.81", "34 (5 O) 1.84 2.25 -9.5 -9.6 -9.8 -10.8 0.14", "35 (5 O) 1.83 2.19 -24.5 -24.8 -25.5 -26.9 0.36", "36 (4 O) 1.86 1.98 -19.3 -19.6 -20.2 -21.4 0.90", "37 (5 O) 1.91 1.97 -12.7 -12.7 -13.0 -13.7 0.96", "38 (4 O) 1.83 1.87 11.2 11.2 11.7 12.4 0.50", "39 (4 O) 1.83 1.89 18.2 18.2 18.9 20.3 0.50", "40 (4 O) 1.83 1.88 6.2 6.1 6.3 6.9 0.24", "41 (5 O) 1.81 2.08 -19.4 -19.7 -20.3 -21.0 0.77", "42 (4 O) 1.81 1.96 25.5 25.7 26.5 28.0 0.37", "43 (4 O) 1.80 1.88 -10.6 -10.6 -11.1 -12.0 0.18", "44 (4 O) 1.82 1.90 -16.6 -16.7 -17.6 -18.0 0.79", "45 (4 O) 1.84 1.89 25.0 25.0 26.0 27.1 0.36", "46 (4 O) 1.80 1.89 -13.3 -13.3 -13.7 -14.6 0.93", "47 (4 O) 1.83 1.87 14.6 14.7 15.1 15.9 0.38"], "mean_size_of_C_Q_MHz": {"all": {"r²SCAN": 16.6, "LAK": 16.7, "HSE06": 17.3, "semicore r²SCAN": 18.2}, "the 39 with 4 O": {"r²SCAN": 17.5, "LAK": 17.6, "HSE06": 18.2, "semicore r²SCAN": 19.2}, "the 9 with 5 O": {"r²SCAN": 12.7, "LAK": 12.8, "HSE06": 13.2, "semicore r²SCAN": 13.9}}}, "⁶⁷Zn": {"columns": "the atom (and its neighbours), its shortest and longest bonds in Å, C_Q in MHz in r²SCAN, LAK, HSE06 and semicore r²SCAN, and η in r²SCAN", "rows": ["48 (4 O) 1.90 2.09 -20.8 -21.0 -21.6 -21.5 0.82", "49 (4 O) 1.92 2.05 -10.4 -10.3 -10.7 -11.0 0.69", "50 (4 O) 1.94 2.07 25.2 25.7 25.6 26.0 0.81", "51 (4 O) 1.91 2.05 -16.2 -16.2 -16.7 -16.7 0.94", "52 (4 O) 1.93 2.05 17.1 17.5 17.6 17.4 0.27", "53 (4 O) 1.94 2.01 8.8 9.1 9.2 9.4 0.31", "54 (4 O) 1.87 2.14 30.2 30.6 30.6 30.4 0.54", "55 (4 O) 1.90 2.00 16.6 16.8 16.8 17.9 0.47", "56 (4 O) 1.85 2.00 -16.7 -16.8 -17.4 -16.9 0.63", "57 (4 O) 1.94 2.02 18.8 19.2 19.1 20.1 0.57", "58 (4 O) 1.96 2.16 17.2 17.5 17.5 17.1 0.95", "59 (4 O) 1.91 2.03 -15.7 -15.9 -16.4 -16.1 0.92", "60 (4 O) 1.89 1.99 18.7 19.2 19.1 19.4 0.33", "61 (4 O) 1.90 2.02 11.9 12.3 12.4 11.6 0.63", "62 (4 O) 1.96 2.05 -17.1 -17.4 -17.7 18.5 0.98", "63 (4 O) 1.94 2.04 -16.9 -17.2 -17.5 -17.8 0.59", "64 (4 O) 1.88 2.14 29.8 30.2 30.2 30.4 0.85", "65 (4 O) 1.90 2.26 23.9 24.3 24.3 24.4 0.12", "66 (4 O) 1.98 2.13 -21.4 -21.7 -22.3 -23.2 0.85", "67 (4 O) 1.95 2.09 13.2 13.4 13.4 15.5 0.87", "68 (4 O) 1.92 2.07 23.4 23.9 23.7 23.7 0.71", "69 (4 O) 1.91 2.03 23.7 24.2 24.2 24.4 0.79", "70 (3 O) 1.91 1.96 43.5 44.4 43.9 45.1 0.20", "71 (4 O) 1.93 2.03 -14.6 -14.7 -15.1 -15.8 0.82"], "mean_size_of_C_Q_MHz": {"all": {"r²SCAN": 19.7, "LAK": 20.0, "HSE06": 20.1, "semicore r²SCAN": 20.4}, "the 23 with 4 O": {"r²SCAN": 18.6, "LAK": 18.9, "HSE06": 19.1, "semicore r²SCAN": 19.4}}}, "¹⁷O": {"columns": "the atom (and its neighbours), its shortest and longest bonds in Å, C_Q in MHz in r²SCAN, LAK, HSE06 and semicore r²SCAN, and η in r²SCAN", "rows": ["72 (Ga2Zn) 1.82 1.89 5.68 5.31 5.85 5.70 0.39", "73 (Ga2Zn) 1.83 1.99 4.50 4.28 4.65 4.51 0.72", "74 (Ga3) 1.87 1.96 5.25 4.97 5.39 5.27 0.14", "75 (Ga2Zn) 1.81 1.95 6.35 5.92 6.55 6.36 0.33", "76 (GaZn2) 1.88 2.05 -2.92 -2.84 -3.05 -2.93 0.51", "77 (Ga2Zn) 1.81 2.01 5.21 4.80 5.42 5.22 0.63", "78 (Ga2Zn) 1.84 2.09 5.73 5.38 5.93 5.75 0.34", "79 (GaZn2) 1.81 2.01 5.44 5.14 5.59 5.44 0.31", "80 (Ga2Zn) 1.83 1.97 5.83 5.44 5.99 5.84 0.83", "81 (Ga2Zn) 1.83 1.92 3.07 2.82 3.22 3.08 0.22", "82 (Ga2Zn2) 1.96 2.09 1.95 1.85 2.01 1.95 0.22", "83 (Ga3) 1.83 1.99 5.58 5.28 5.72 5.59 0.16", "84 (Ga3) 1.82 2.00 -4.30 -4.03 -4.48 -4.32 0.89", "85 (Ga2Zn) 1.83 2.03 3.87 3.74 3.96 3.88 0.97", "86 (Ga3) 1.87 1.95 6.37 6.04 6.50 6.38 0.34", "87 (GaZn2) 1.82 1.91 4.63 4.29 4.82 4.64 0.28", "88 (Ga2Zn) 1.81 1.99 5.04 4.69 5.21 5.05 0.57", "89 (Ga3) 1.84 1.94 4.20 3.94 4.33 4.22 0.40", "90 (Ga2) 1.79 1.79 4.92 4.54 5.14 4.94 0.94", "91 (GaZn2) 1.81 2.02 5.28 4.92 5.42 5.28 0.38", "92 (GaZn3) 1.88 2.03 3.35 3.23 3.42 3.35 0.58", "93 (Ga3) 1.84 1.95 5.58 5.22 5.76 5.60 0.83", "94 (Ga3) 1.86 1.93 5.86 5.50 6.05 5.88 0.58", "95 (GaZn3) 1.92 2.16 -1.49 -1.41 1.56 -1.49 1.00", "96 (Ga2Zn) 1.80 1.91 4.66 4.28 4.89 4.67 0.86", "97 (Ga3) 1.84 1.95 6.18 5.77 6.40 6.21 0.28", "98 (Ga2) 1.78 1.81 -4.66 -4.31 -4.91 -4.69 0.79", "99 (Ga4) 1.85 2.25 -2.39 -2.31 -2.47 -2.40 0.97", "100 (Ga3) 1.86 1.96 5.16 4.89 5.31 5.18 0.19", "101 (GaZn2) 1.81 1.94 5.20 4.90 5.36 5.21 0.70", "102 (Ga2Zn) 1.82 1.92 4.45 4.07 4.66 4.47 0.26", "103 (Ga2Zn) 1.83 1.95 6.11 5.76 6.29 6.12 0.35", "104 (Ga2Zn) 1.83 2.02 5.23 4.83 5.45 5.24 0.65", "105 (Ga2Zn2) 1.93 2.01 2.66 2.64 2.68 2.67 0.47", "106 (Ga3) 1.81 1.88 5.05 4.70 5.26 5.06 0.32", "107 (Ga2Zn) 1.83 1.98 4.91 4.58 5.08 4.92 0.59", "108 (Ga3Zn) 1.90 2.05 1.99 1.95 2.06 2.00 0.70", "109 (Ga2Zn) 1.83 1.90 4.87 4.50 5.09 4.88 0.27", "110 (Ga2Zn) 1.82 2.01 5.22 4.88 5.39 5.23 0.74", "111 (Ga2Zn) 1.85 1.94 5.67 5.32 5.84 5.67 0.55", "112 (Ga2Zn) 1.82 2.05 4.91 4.59 5.07 4.92 0.65", "113 (Ga2Zn) 1.84 1.93 5.55 5.19 5.74 5.56 0.07", "114 (Ga2Zn) 1.84 2.04 5.06 4.73 5.24 5.07 0.68", "115 (Ga2Zn) 1.82 1.97 6.06 5.62 6.25 6.08 0.29", "116 (Ga2Zn) 1.81 1.98 5.11 4.75 5.31 5.13 0.19", "117 (Ga2Zn) 1.80 2.07 4.24 3.97 4.40 4.26 0.53", "118 (GaZn2) 1.80 1.90 5.26 4.97 5.42 5.27 0.78", "119 (Ga2Zn) 1.87 1.96 5.17 4.87 5.31 5.17 0.25", "120 (Ga2Zn) 1.81 2.03 4.94 4.69 5.05 4.95 0.63", "121 (Ga2Zn2) 1.99 2.13 2.29 2.14 2.36 2.30 0.76", "122 (Ga2Zn) 1.84 1.96 6.25 5.89 6.42 6.26 0.33", "123 (GaZn3) 1.91 2.02 2.46 2.39 2.49 2.46 0.54", "124 (GaZn3) 1.89 2.14 2.82 2.57 2.90 2.81 0.50", "125 (GaZn3) 1.87 2.05 1.78 1.74 -1.85 1.78 1.00", "126 (Ga2Zn) 1.79 1.90 5.53 5.16 5.72 5.54 0.45", "127 (Ga2Zn) 1.80 1.93 5.24 4.82 5.47 5.25 0.40", "128 (Ga2Zn2) 1.88 2.26 1.93 1.80 2.03 1.95 0.16", "129 (GaZn2) 1.82 1.91 5.85 5.36 6.04 5.85 0.46", "130 (Ga3) 1.79 2.08 4.65 4.31 4.84 4.67 0.66", "131 (Ga3Zn) 1.88 2.14 2.56 2.45 2.63 2.56 0.64", "132 (Ga2Zn) 1.85 2.02 4.77 4.50 4.92 4.78 0.59", "133 (Ga3) 1.85 1.93 5.09 4.76 5.30 5.10 0.66", "134 (Ga3) 1.84 1.97 4.64 4.34 4.83 4.65 0.82", "135 (Ga2Zn) 1.83 1.99 5.58 5.22 5.74 5.60 0.84", "136 (GaZn2) 1.80 2.02 -3.17 -2.96 -3.30 -3.16 0.92", "137 (Ga2Zn) 1.85 1.96 5.19 4.73 5.43 5.20 0.62", "138 (Ga2Zn) 1.82 1.95 5.69 5.38 5.83 5.69 0.38", "139 (GaZn2) 1.83 2.00 -3.56 -3.48 -3.68 -3.58 0.41", "140 (Ga2) 1.79 1.82 5.35 5.00 5.53 5.37 0.71", "141 (Ga2Zn) 1.85 1.95 5.86 5.48 6.03 5.87 0.54", "142 (Ga3) 1.89 1.91 4.88 4.58 5.05 4.89 0.80", "143 (Ga2Zn) 1.84 1.99 4.19 3.98 4.30 4.19 0.67", "144 (Ga2Zn) 1.80 1.95 5.69 5.32 5.85 5.70 0.45", "145 (Ga3) 1.81 1.94 5.77 5.40 5.96 5.78 0.40", "146 (Ga2Zn) 1.84 1.90 4.00 3.77 4.12 4.01 0.08", "147 (Ga3) 1.86 2.21 6.56 6.14 6.79 6.58 0.26", "148 (Ga2Zn) 1.84 1.98 -2.04 -1.96 -2.11 -2.05 0.85", "149 (Ga2) 1.78 1.79 4.45 4.15 4.65 4.47 0.80", "150 (Ga3) 1.83 2.03 5.10 4.86 5.22 5.11 0.96", "151 (Ga2Zn) 1.84 1.99 5.12 4.82 5.29 5.13 0.71", "152 (Ga2Zn) 1.81 2.07 5.33 4.96 5.52 5.35 0.85", "153 (Ga3) 1.86 1.90 5.93 5.63 6.09 5.95 0.50", "154 (Ga3) 1.86 1.91 3.95 3.70 4.13 3.96 0.48", "155 (Ga3) 1.82 2.19 5.60 5.29 5.75 5.62 0.27", "156 (Ga2Zn) 1.83 2.00 5.56 5.16 5.74 5.57 0.23", "157 (Ga2Zn) 1.79 1.96 5.45 5.05 5.63 5.46 0.57", "158 (Ga3) 1.88 1.90 5.99 5.58 6.20 6.01 0.09", "159 (Ga2Zn) 1.83 1.94 5.78 5.37 5.96 5.79 0.78", "160 (Ga2Zn) 1.82 2.05 5.01 -4.63 5.22 5.02 0.97", "161 (Ga2Zn) 1.82 1.98 6.17 5.84 6.30 6.18 0.73", "162 (Ga2Zn) 1.87 1.94 5.31 5.06 5.36 5.32 0.26", "163 (Ga2Zn) 1.83 1.94 4.91 4.59 5.06 4.92 0.73", "164 (GaZn2) 1.82 1.92 4.06 -3.74 4.24 4.08 0.98", "165 (Ga2Zn) 1.83 1.97 4.67 4.34 4.85 4.69 0.79", "166 (GaZn2) 1.84 1.95 5.31 5.05 5.43 5.31 0.54", "167 (Ga2Zn) 1.80 1.97 5.23 4.88 5.40 5.24 0.41"], "mean_size_of_C_Q_MHz": {"all": {"r²SCAN": 4.74, "LAK": 4.45, "HSE06": 4.9, "semicore r²SCAN": 4.75}, "the 4 with 2 metals": {"r²SCAN": 4.85, "LAK": 4.5, "HSE06": 5.06, "semicore r²SCAN": 4.87}, "the 80 with 3 metals": {"r²SCAN": 5.1, "LAK": 4.78, "HSE06": 5.27, "semicore r²SCAN": 5.12}, "the 12 with 4 metals": {"r²SCAN": 2.31, "LAK": 2.21, "HSE06": 2.37, "semicore r²SCAN": 2.31}}}, "run_times": ["r²SCAN ground state, with core levels and field gradients, in VASP (168 atoms): 762 s on 16 vCPUs (AMD EPYC).", "LAK ground state, with core levels and field gradients, in VASP (168 atoms): 626 s on 16 vCPUs (AMD EPYC).", "HSE06 ground state, with core levels and field gradients, in VASP (168 atoms): 3,128 s on 16 vCPUs (Intel Xeon).", "semicore r²SCAN ground state, with core levels and field gradients, in VASP (168 atoms): 2,245 s on 16 vCPUs (Intel Xeon)."]}